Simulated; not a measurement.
{"formula": "SrCaGa4", "space_group": "Imm2", "property": "optical response and colour of a metal", "method": {"name": "r²SCAN", "program": "dft", "known_error": "In our tests on 21 metals, its reflectance near 633 nm missed the measured one by 4 percentage points in the median, but by 19 to 28 in copper, TiN and AuAl₂, and in an earlier test by 38 in VN."}, "notes": ["The spectrum is that of independent particles, without local fields or spin–orbit coupling. The free electrons' damping isn't calculated, but taken as 0.1 eV. The transitions between bands are smeared by 0.1 eV, and their lifetimes, which would smooth peaks and dips, are left out.", "A reflectance is a flat surface's at normal incidence, and the colour is that of its mirror reflection in daylight. They and ε are means over polarisations. The film is free-standing and has that mean ε, and the sunlight is AM1.5G. The sphere is far smaller than the wavelength, and a value for a range is a mean over photon energy.", "The lowest plasmon is taken as the first energy at which ε₁ rises through zero with an ε₂ under 2, or under 5 if that zero is sharp. The strongest peak of energy loss can lie far higher. Over 8 eV ε₁ often grazes zero, so the plasmon can be many eV wide, and another zero could have counted. Its energy hasn't been tested against measurement."], "values": {"unscreened_plasma_energy_of_free_electrons_eV": 2.82, "least_unscreened_plasma_energy_over_polarisations_eV": 2.43, "polarisation_of_plasmon_and_onset": "along a", "lowest_plasmon_eV": 12.74, "interband_onset_eV": null, "reflectance_percent": {"450 nm": 63, "550 nm": 58, "633 nm": 54, "650 nm": 55}, "permittivity_at_633_nm": {"ε1": 9.5, "ε2": 26}, "interband_ε2": {"0.5 eV": 23, "0.75 eV": 25, "1 eV": 25, "1.25 eV": 28, "1.5 eV": 28, "2 eV": 26, "3 eV": 20, "5 eV": 4.5}, "colour_CIELAB": {"L*": 81, "a*": -2, "b*": -5, "C*": 6}, "sunlight_absorbed_by_an_opaque_piece_percent": 43, "daylight_through_a_10_nm_film_percent": 14, "width_of_hyperbolic_range_eV": 0.0, "absorption_of_a_small_sphere_in_water_um2_per_um3": {"400 to 700 nm": 9.4, "700 to 1350 nm": 3.5}, "mean_interband_ε2_from_800_to_2500_nm": 26}, "structure": {"cell": {"a": 4.622, "b": 7.594, "c": 7.6}, "sites": [["Sr", "2a", 0, 0, 0], ["Ca", "2b", 0, 0.5, 0.0906], ["Ga", "4d", 0, 0.1839, 0.3951], ["Ga", "4d", 0, 0.318, 0.7154]], "relaxed_in": "r²SCAN", "starting_structure": "a calculated one from the Alexandria database"}, "ground_state": {"method": "r²SCAN", "program": "dft", "energy_above_hull_meV_per_atom": 43, "magnetic_order": "none"}, "notes_on_the_results": {"notes": ["The free electrons' plasma energy is 2.82 eV (3.4 along a, 2.4 along b and 2.5 along c). The plasmon is given for light polarised along a, where the crystal conducts best. That polarisation's ε₁ first rises through zero at 0.52 eV, but with an ε₂ of 47 that is too damped to count as a plasmon. The lowest zero that is sharp, or has little loss, is the plasmon at 12.74 eV.", "Up to 8 eV, the mean ε₂ of the transitions between bands has a local peak of 34 at 2.4 eV. For light polarised along a, the ε₂ of the transitions between bands is already over 1 at 0.3 eV, the lowest energy that is looked at, so no onset is given. A clear window, in which it stays under 1 just above the plasmon, is looked for only where the plasmon lies under 5 eV.", "At 633 nm, depending on the polarisation, it reflects 54% along a, 56% along b and 54% along c, a contrast of 2 points.", "The absorption of a small sphere of it in water has no strong, clear peak between 0.5 and 5 eV, but rises to 112 μm² per μm³ by 5 eV. The sphere's plasmon needs ε₁ near −3.5 and a small ε₂.", "From 0.35 eV to 0.51 eV, ε₁ is negative for one polarisation and positive for another. But to count as hyperbolic it has to be larger in size than ε₂ in both, and no such range is 0.05 eV wide. Within that stretch it comes nearest at 0.39 eV, where ε is −22 + 55i along a, −5.3 + 17i along b and 9.8 + 26i along c."]}, "run_times": {"this_property": ["r²SCAN single point with independent-particle optics (6 atoms, 500 k-points, 250-point k-mesh for the optics, 86 bands, k·p interpolation between the k-points): 60 s on 4 vCPUs (AMD EPYC)."]}}